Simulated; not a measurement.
{"title": "A matched pair for the selective deposition of HfO₂: HfI₄, with no inhibitor, on H-terminated Si and on SiO₂", "precursor": "HfI₄ [hafnium tetraiodide]", "series": ["Selective deposition: HfI₄ [hafnium tetraiodide], with no inhibitor, on two surfaces. The first is each member in turn, and the second is amorphous SiO₂ with 4.1 OH per nm²", "Selective deposition: each precursor, with no inhibitor, on two surfaces. The first is Si(100)-(2×1), with one H on each dimer atom, and the second is amorphous SiO₂ with 4.1 OH per nm²"], "method": "Plane-wave PAW DFT, on periodic slabs. Learned potentials quenched any glass and proposed the poses and paths, and r²SCAN+rVV10 refined the lowest, so it gives the structures, bond lengths and charges. The other functionals' energies are single points on those structures, with hybrids only where the slab has a gap. A lower pose or path may exist, and only a few sorts of first reaction were searched.", "known_errors": "Such calculations failed our test of whether they predict a measured selectivity. A kinetic rule, which we fixed beforehand, turned their energies into a call of growth on one surface, on the other, or with no selectivity. It was right for 22 of 50 published cases (44%), where always saying “no selectivity” is right for 25. Of the 25 selective cases it got 6 and had 3 backwards, and it called 9 of the other 25 selective. Where all the functionals agreed it was right for 19 of 38. On 24 further cases it got 11, as does that same guess. This tests the slabs, the energies and that rule together, and says nothing of any one energy's accuracy. The simpler comparisons of rates that are given here weren't tested themselves, and neither they nor the methods' agreement should be read as a forecast of whether or where a film grows. Each surface is one small, ideal patch, which is taken to stay as it is. A rate is that of the most reactive site that was found, however scarce, so a face with few such sites can seem as reactive as one with many. Steps, grain boundaries, dirt, later reactions, the precursor's decomposition in the gas and the growth of nuclei are left out, so a ratio of first steps' rates isn't a film's selectivity. This method's transition states missed our check against measurements: r²SCAN+rVV10 put 18 of 19, mostly of small molecules on silicon and metals, lower against the gas than experiments do, and was off by 0.38 eV on average (76% of their mean size, or 3.7 decades in a rate at 250 °C), and rev-vdW-DF2 by 0.30 eV (59%). A second check judged r²SCAN+rVV10's mean errors by pass marks that we fixed beforehand. Its measurements are mostly of small molecules, and its desorptions mostly of weakly bound ones, near 200 K. The 55 free-energy barriers to desorption from metals were 22% off, mostly too high, which passes, but is no better than guessing one value for all (rev-vdW-DF2 was 30% off, mostly too low, and misses). Without Au and Ag r²SCAN+rVV10's error is 32%, which would miss. The 31 on bare oxides and graphite were 18% off, which passes (rev-vdW-DF2 was 29% off, and misses). The 20 prefactors of desorption were 1.5 decades off, mostly too high, which only just passes, but is no better than guessing one value for all. The 16 free-energy barriers to a first reaction on metals were 26% off, mostly too low, which misses (rev-vdW-DF2 was 26% off, mostly too low, and misses). The 14 free-energy barriers to a layer's decomposition on metals were 51% off, mostly too high, which misses, and is no better than guessing one value for all (rev-vdW-DF2 was 50% off, and misses). The worst was four times too high, in a perfect layer that left its fragments no free site, and 3 more layers gave no value. The 10 chances that a precursor reacts at a collision were 4.2 decades off, too high in 8, which misses, and is no better than guessing one value for all (rev-vdW-DF2 was 4.0 decades off, too high in 8, and misses). About half of those references are our estimates from the dose that saturates a face, whereas the calculation is for its best site. The 12 chances that H₂ or CH₄ reacts at a collision with a metal were 1.6 decades off, too high in 12, which passes (rev-vdW-DF2 was 1.0 decades off, too high in 10, and passes). The 43 full layers' densities were 27% off, which misses. On metals the outcome was right for 42 of 43 molecules that react on heating, and 18 of 27 that leave whole, which misses. Another 5 of its slowest cases hadn't ended. No rate was checked for a precursor of Mo, Ru or Hf, on a native oxide, or for any precursor on a layer. Our H-terminated Si(100) is taken to keep all its H, but a dimer's loss of H₂ costs only 2.2 eV on average in r²SCAN+rVV10. So a hot face has some bare dimers, whose reactions are left out, and can outweigh those that are given. The SiO₂ slab isn't in its lowest form. The values here count from the slab as it was prepared, unless they say otherwise.", "definitions": "Energies are electronic ones, in eV, with no zero-point term. A binding energy, a top and a reaction energy count from the surface and the molecule apart, and are negative where they lie lower. A reaction's top is its highest saddle, or what stands in for one, and its products may lie higher still. Its barrier is that top above the whole molecule's bound state, as it's given. No barrier was searched between that state and the gas or a path's start, so the desorption barrier is taken as the binding's size. A reaction's values are those of the site where its path was followed, and its product may lie lower at another. A table of the fastest reaction's rates takes each method's own fastest at each temperature. A star marks what is bound to the surface, and ·H a molecule or ligand that has taken up a hydrogen.", "rates": {"about": "Rates are by transition-state theory, from each named method's energies on r²SCAN+rVV10's structures, with a value for each temperature. The spread is the range of the methods' logarithms. rev-vdW-DF2 and optB88-vdW are close kin, so their agreement shows little. Gases are ideal, with their translation, rigid rotation, symmetry number and spin. Calculated vibrations are r²SCAN+rVV10's harmonic ones, of the whole molecule and of the surface's light atoms that it engages. A small imaginary one counts as real, and any under 50 cm⁻¹ is raised to that. Estimated vibrations come from a rule of ours, which turns a gas's rigid motions into soft vibrations and is fitted to calculated ones, so their prefactors are only typical ones. On 919 calculated states, most of them outside that fit, it misses the free energy's thermal part by 12% on average (about 13-fold in a rate at 280 °C), and by far more with bulky ligands, so it's shifted to match a like calculated state where there is one. Every site is taken to cover 0.2 nm², to match the calculated one, to ignore its neighbours and to trap each molecule that strikes it while it's empty. Desorption follows from that by detailed balance. “At once” marks a constant over kT/h, about 10¹³ s⁻¹, where this theory fails and no spread is given. A reaction's rate is how fast an unreacted site is converted for good, if that were its only reaction. A product can fall back until its by-product leaves, or until a further step uses it up, which is assumed to take a second. Only the time that a site spends unreacted is counted, so a rate can exceed that step's. The rate includes the wait for a molecule, so it can't exceed the collisions, and methods that all reach that limit may still differ on the barrier. Tunnelling, other conformers and a weakly bound molecule's free gliding are left out, so the spread isn't the whole error. These are single steps on an ideal face, and not rates of growth.", "celsius": [150, 250, 350], "pressures_Pa": {"precursor": 10}}, "surfaces": {"H-terminated Si": {"is": "Si(100)-(2×1), with one H on each dimer atom", "note": "This is the flat monohydride, whereas a wafer that was last cleaned in HF is rougher and richer in H.", "slab's_band_edges_from_the_vacuum_eV": {"r²SCAN+rVV10": {"highest_filled": -5.24, "lowest_empty": -3.56}, "HSE06-D3(BJ)": {"highest_filled": -5.49, "lowest_empty": -3.37}}}, "SiO₂": {"is": "amorphous SiO₂ with 4.1 OH per nm²", "note": "This is one patch of 1.5 nm² of one glass, whose sites differ from each other and from other patches'. It has strained small rings, and hollows about 5 Å deep.", "its_form_here": "These are the values of another form of the surface, 0.02 eV below the prepared one in r²SCAN+rVV10, to which it relaxed once a molecule was taken off.", "slab's_band_edges_from_the_vacuum_eV": {"r²SCAN+rVV10": {"highest_filled": -7.92, "lowest_empty": -1.74}, "HSE06-D3(BJ)": {"highest_filled": -8.86, "lowest_empty": -1.55}}}}, "precursor_on_the_clean_surfaces": {"H-terminated Si": {"cell": "1.18 nm², 80 atoms before the gas, 2×2 k-points and 510 eV", "whole_molecule": {"held_by": "no bond or hydrogen bond, going by distances", "shortest_distances_Å": {"its Hf to the face's H": 3.08}, "binding_energy_eV": {"r²SCAN+rVV10": -0.46, "rev-vdW-DF2": -0.47, "optB88-vdW": -0.64, "HSE06-D3(BJ)": -0.84, "ωB97M-V": -0.62, "spread": "0.38 eV (83%)"}, "vibrations": "calculated", "desorption": {"log10_rate_constant_per_second": {"r²SCAN+rVV10": ["at once", "at once", "at once"], "rev-vdW-DF2": ["at once", "at once", "at once"], "optB88-vdW": [11.2, 12.4, "at once"], "HSE06-D3(BJ)": [8.7, 10.4, 11.5], "ωB97M-V": [11.3, 12.5, "at once"]}}}, "fastest_reaction_by_r²SCAN+rVV10_at_250_C": {"equation": "Si–H* + HfI₄ → Si–I* + HfHI₃", "sort": "a swap of its I for the hydrogen of the face's Si–H", "lengths_at_its_top_Å": {"Si–H, parting": 2.0, "Si–I, forming": 2.67, "Hf–H, forming": 1.89}, "barrier_eV": {"r²SCAN+rVV10": 1.01, "rev-vdW-DF2": 0.98, "optB88-vdW": 1.03, "HSE06-D3(BJ)": 0.89, "ωB97M-V": 1.05, "spread": "0.16 eV (16%)"}, "reaction_energy_with_the_by_product_in_the_gas_eV": {"r²SCAN+rVV10": 1.02, "rev-vdW-DF2": 0.94, "optB88-vdW": 0.92, "HSE06-D3(BJ)": 0.87, "ωB97M-V": 0.89, "spread": "0.15 eV (15%)"}, "desorption_barrier_of_the_by_product_eV": {"r²SCAN+rVV10": 0.89, "rev-vdW-DF2": 0.82, "optB88-vdW": 0.93, "HSE06-D3(BJ)": 1.33, "ωB97M-V": 0.99, "spread": "0.51 eV (57%)"}, "vibrations": "calculated", "log10_prefactor_per_second_at_250_C": 12.1}, "log10_rate_of_the_fastest_reaction_per_site_per_second": {"r²SCAN+rVV10": [-8.9, -7.5, -6.6], "rev-vdW-DF2": [-8.4, -7.1, -6.2], "optB88-vdW": [-7.0, -5.9, -5.2], "HSE06-D3(BJ)": [-5.4, -3.6, -2.7], "ωB97M-V": [-7.4, -6.3, -5.6], "spread": [3.5, 3.9, 3.9]}, "other_reactions": [{"equation": "Si–H* + HfI₄ → Si–HfI₃* + HI", "r²SCAN+rVV10": {"reaction_energy_with_the_by_product_in_the_gas_eV": 1.28}}, {"equation": "HfI₄ → HfI₃* + I*, opening one of the face's Si–Si bonds", "notes_on_the_results": {"doubts": ["At 250 °C its product mostly falls back.", "A path with a saddle 0.61 eV lower was passed over, for its poorer product or its other stages."]}}]}, "SiO₂": {"cell": "1.45 nm², 101 atoms before the gas, 1×1 k-points and 540 eV", "whole_molecule": {"held_by": "2 bonds between its Hf and the face's O and 1 hydrogen bond between its I and the face's H", "shortest_distances_Å": {"its Hf to the face's O": 2.27, "its I to the face's H": 2.64}, "its_most_stretched_bond": "Hf–I, by 6%", "bader_charge_of_the_bound_molecule_e": -0.02, "binding_energy_eV": {"r²SCAN+rVV10": -1.35, "rev-vdW-DF2": -1.09, "optB88-vdW": -1.35, "HSE06-D3(BJ)": -1.64, "ωB97M-V": -1.52, "spread": "0.55 eV (41%)"}, "vibrations": "calculated", "desorption": {"log10_prefactor_per_second_at_250_C": 18.6, "log10_rate_constant_per_second": {"r²SCAN+rVV10": [3.4, 6.3, 8.3], "rev-vdW-DF2": [6.5, 8.8, 10.4], "optB88-vdW": [3.4, 6.3, 8.3], "HSE06-D3(BJ)": [0.0, 3.5, 5.9], "ωB97M-V": [1.4, 4.7, 6.9], "spread": [6.5, 5.3, 4.5]}}}, "fastest_reaction_by_r²SCAN+rVV10_at_250_C": {"equation": "O–H* + HfI₄ → O–HfI₃* + HI", "sort": "exchange of its I with the face's O–H", "lengths_at_its_top_Å": {"O–H, parting": 1.35, "H–I, forming": 1.8, "Hf–O, forming": 2.02}, "barrier_eV": {"r²SCAN+rVV10": 0.54, "rev-vdW-DF2": 0.51, "optB88-vdW": 0.49, "HSE06-D3(BJ)": 0.7, "ωB97M-V": 0.7, "spread": "0.21 eV (39%)"}, "reaction_energy_with_the_by_product_in_the_gas_eV": {"r²SCAN+rVV10": -0.58, "rev-vdW-DF2": -0.41, "optB88-vdW": -0.64, "HSE06-D3(BJ)": -0.67, "ωB97M-V": -0.8, "spread": "0.39 eV (67%)"}, "the_same_with_the_product_settled_to_a_lower_form_which_the_rates_do_not_use_eV": {"r²SCAN+rVV10": -0.7, "rev-vdW-DF2": -0.58, "optB88-vdW": -0.75, "HSE06-D3(BJ)": -0.79, "ωB97M-V": -0.87, "spread": "0.29 eV (41%)"}, "desorption_barrier_of_the_by_product_eV": {"r²SCAN+rVV10": 0.32, "rev-vdW-DF2": 0.29, "optB88-vdW": 0.37, "HSE06-D3(BJ)": 0.41, "ωB97M-V": 0.3, "spread": "0.12 eV (38%)"}, "vibrations": "calculated", "log10_prefactor_per_second_at_250_C": 13.8}, "log10_rate_of_the_fastest_reaction_per_site_per_second": {"r²SCAN+rVV10": [4.0, 3.9, 3.9], "rev-vdW-DF2": [4.0, 3.9, 3.7], "optB88-vdW": [4.0, 3.9, 3.9], "HSE06-D3(BJ)": [4.0, 3.9, 3.9], "ωB97M-V": [4.0, 3.9, 3.9], "spread": [0.0, 0.0, 0.2]}}}, "comparison": {"about": "These are calculated steps on ideal slabs, and no forecast of whether or where a film grows, even where the methods agree. A rule that we built on such steps called 22 of 50 published cases of selective deposition rightly (44%), where always saying “no selectivity” gets 25. What follows comes from the same states as the rates above. The precursor's uptake is how often an empty site gains it for at least a second. Where the bound molecule stays that long, every collision is assumed to count, less any that a calculated saddle before that state turns back. Otherwise it's the collisions times the chance of its likeliest reaction that leaves its central atom there. It has a range where a product can fall back or carry that atom off, or where the whole molecule, if it ignored its neighbours, would fill most sites but leaves within a second, as the further step that uses that state up takes a second or no time. Where r²SCAN+rVV10 has a by-product leave within that second, its calculated exit is the further step, and gives no range.", "log10_of_the_precursor's_uptake_on_H-terminated Si_over_that_on_SiO₂": {"r²SCAN+rVV10": ["-21.3 to -12.9", "-18.2 to -11.5", "-16.2 to -10.5"], "rev-vdW-DF2": ["-20.3 to -12.4", "-17.4 to -11.1", "-15.3 to -10.0"], "optB88-vdW": ["-18.8 to -10.9", "-16.3 to -9.9", "-14.5 to -9.1"], "HSE06-D3(BJ)": ["-14.0 to -6.9", "-12.4 to -6.6", "-11.2 to -6.4"], "ωB97M-V": ["-19.3 to -11.4", "-16.7 to -10.3", "-14.8 to -9.5"], "spread": [7.3, 5.8, 5.0]}, "at_250_C": "By r²SCAN+rVV10, on H-terminated Si the precursor is taken up by reacting (Si–H* + HfI₄ → Si–HfI₃* + HI), at under 10^-10 s⁻¹, or at about 10^-8 s⁻¹ if the product of another path (Si–H* + HfI₄ → Si–I* + HfHI₃), which can fall back or desorb, is used up at once. On SiO₂ the precursor is taken up by reacting (O–H* + HfI₄ → O–HfI₃* + HI), at about 10^4 s⁻¹. Its calculated uptake is at least tenfold faster on SiO₂ by all 5 methods."}, "run_times": {"about": "Measured hours of all the calculations that this pair draws on, most of which other records share. A card is a GPU.", "programs": ["dft", "dft", "PET-MAD-S 1.6.0", "simple-dftd3 1.7"], "r²SCAN+rVV10": {"core_hours": 78.96}, "rev-vdW-DF2": {"core_hours": 6.86}, "optB88-vdW": {"core_hours": 5.66}, "HSE06-D3(BJ)": {"core_hours": 0.87, "card_hours": 0.11}, "ωB97M-V": {"core_hours": 6.75, "card_hours": 0.19}, "searches, and other runs": {"core_hours": 64.1, "card_hours": 0.06}}}